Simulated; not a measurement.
{"step": "CHCHCHCHC* → CHCHC* + C2H2*", "face": "Mo(321)", "about": "Part of a network of reactions for the thermal atomic layer deposition of Mo on itself. The slab was cut from the crystal at rev-vdW-DF2's lattice (a = 3.149 Å), and is 8.2 Å thick, with its lowest 45% of atoms held. It has narrow (110) terraces, between close-packed steps. In rev-vdW-DF2's tests of this slab with Cl, CO and an adatom, a finer k-mesh than the energies' moved an energy of adsorption by up to 0.02 eV (0.9%), a wider cell (where the site was the same) by 0.010 eV (0.5%), and more held layers by 0.007 eV (0.4%), where the percentages are of those energies' mean size.", "method": "Plane-wave PAW DFT in our DFT code. rev-vdW-DF2 made the structures and vibrations, from starts that learned potentials proposed, and r²SCAN+rVV10, optB88-vdW and RPBE are single points on those structures. optB88-vdW is close kin to rev-vdW-DF2, so their agreement shows little, and RPBE has no dispersion, so it binds large fragments too weakly. A star marks what is adsorbed. Each fragment is alone in its cell on a clean face, where a film that grows is crowded and rough. Energies are electronic, with no zero-point energy unless they say so. The slab is Mo66, with its lowest 30 atoms held, in a cell of 1.11 nm² by 25 Å, with a dipole correction. Its k-mesh is 2×2 shifted for structures and 3×3 for energies, which are extrapolated from a Gaussian smearing of 0.2 eV. Each energy had a search for lower electronic states. rev-vdW-DF2's also tested for a magnet, and the other methods have spin only where it found one. Wavenumbers are with the slab held still, so by the reduced mass the stretch of a bond to one of its atoms is too low, by up to about half where that atom is much the lighter. Reactants and products are each at their lowest found, and apart, from runs that aren't among those timed here. Atoms count as bonded within 1.22 times the sum of their covalent radii plus 0.1 Å, and hollows of different stacking aren't told apart.", "search": "The learned potential PET-MAD began 18 scans and 40 guesses with the bonds half made, and refined the lowest, which it also tried at 24 other places. Another learned potential climbed from 32 copies of the lowest tops. DFT tried 1 of the lowest paths, and a lower one may exist. Moves between sites and conformers are taken to be faster than the step. One calculator jumped between all these structures, which is the likely cause of any warning on its trajectory's energy.", "known_errors": ["Against 15 barriers of small molecules on Ru, Rh, Ir and NiAl, derived from measurements (three are those of functionals that match molecular beams, one of them RPBE), the mean absolute error was 0.41 eV (46% of the mean size) in rev-vdW-DF2, 0.50 (55%) in r²SCAN+rVV10, 0.35 (39%) in optB88-vdW and 0.16 (18%) in RPBE. On average rev-vdW-DF2 put the 7 from the gas 0.56 eV (77%) too low, the 5 splittings on the surface 0.29 eV (31%) too low and the 3 recombinations 0.28 eV (22%) too high. In rev-vdW-DF2, 29 differences between them of over 0.2 eV (0.87 on average) were 58% off, and 86% had the right sign. So rev-vdW-DF2 missed our pass mark (0.2 eV and 25%, with differences under 50% off and 85% right in sign). RPBE met it. Trends between faces are barely tested. No measured case had a halogen, a precursor or a large ligand, or was on Mo or a silicide.", "A random 162 steps were searched again on PET-MAD alone, about three times as hard and from another seed. In rev-vdW-DF2 its top was over 0.1 eV lower (about 14% of a typical barrier) in 24, and that much higher in 11. Only 10 of the lower ones were converged saddles that lead to the products, and those were at most 0.5 eV lower.", "As a test of the program alone, VASP made r²SCAN+rVV10 single points on the same structures for 1099 steps of smaller fragments without spin. Its barriers differed from our DFT code's by a mean 0.004 eV (0.6% of their mean size), and by at most 0.03."], "outcome": "The top is a saddle that was converged on DFT's forces, with a negative curvature along its mode. DFT relaxations from its two sides gave the structures before and after it. Those could stop at 0.05 eV/Å, so either may be a shelf and no true minimum.", "top_above_the_reactants_eV": {"rev-vdW-DF2": 0.79, "r²SCAN+rVV10": 0.81, "optB88-vdW": 0.78, "RPBE": 0.73, "range": "0.08 eV, 10% of their mean size (0.03 eV without RPBE)"}, "reaction_energy_eV": {"rev-vdW-DF2": -0.55, "r²SCAN+rVV10": -0.65, "optB88-vdW": -0.61, "RPBE": -0.88, "range": "0.33 eV, 49% of their mean size (0.10 eV without RPBE)", "signs": "agree"}, "rates": {"about": "By transition-state theory, at kT/h over the highest in free energy of the top and the two sides, with no tunnelling, diffusion or count of equivalent paths. Where two fragments meet, a constant is per site, and is to be multiplied by both coverages. The adsorbate's atoms vibrate harmonically on a rigid slab, with imaginary modes and those under 50 cm⁻¹ raised to that, which understates the entropy of what is loosely bound.", "°C": [200, 300, 400], "forward": {"rev-vdW-DF2_zero_point_change_to_the_top_eV": -0.07, "rev-vdW-DF2_prefactor_over_the_top_at_300_°C_per_s": "9.0e+12", "log10_rate_constant_per_s": {"rev-vdW-DF2": [5.2, 6.6, 7.6], "r²SCAN+rVV10": [5.0, 6.4, 7.4], "optB88-vdW": [5.3, 6.7, 7.6], "RPBE": [5.9, 7.2, 8.1], "range": [0.9, 0.8, 0.7], "range_without_RPBE": [0.3, 0.3, 0.2]}}, "backward": {"rev-vdW-DF2_zero_point_change_to_the_top_eV": -0.03, "rev-vdW-DF2_prefactor_over_the_top_at_300_°C_per_s": "5.5e+12", "log10_rate_constant_per_s": {"rev-vdW-DF2": [-1.2, 1.3, 3.0], "r²SCAN+rVV10": [-2.5, 0.2, 2.0], "optB88-vdW": [-1.8, 0.7, 2.5], "RPBE": [-4.1, -1.1, 0.9], "range": [2.9, 2.4, 2.1], "range_without_RPBE": [1.3, 1.1, 1.0]}}}, "in_rev-vdW-DF2": {"apart": {"CHCHCHCHC*": "C to 3 Mo (×3); C to 1 Mo; C to 2 Mo; H to 1 Mo", "C2H2*": "C to 3 Mo (×2)", "CHCHC*": "C to 4 Mo; C to 1 Mo; C to 2 Mo"}, "along_the_path": {"before": {"eV_against_the_top_on_the_structures_mesh": -0.79, "parting_C4–C6_Å": 1.45, "bonded": "C to 3 Mo (×3); C to 1 Mo; C to 2 Mo; H to 1 Mo"}, "top": {"eV_against_the_top_on_the_structures_mesh": 0.0, "parting_C4–C6_Å": 1.94, "bonded": "C to 4 Mo; C to 1 Mo; C to 2 Mo; C to 3 Mo (×2); H to 1 Mo"}, "after": {"eV_against_the_top_on_the_structures_mesh": -0.83, "parting_C4–C6_Å": 3.02, "bonded": "C to 4 Mo; C to 1 Mo; C to 2 Mo; C to 3 Mo (×2); H to 1 Mo (×2)"}}, "at_the_top": {"bonds_to_the_slab_Å": {"C1–Mo(s)": [2.1, 2.14, 2.4, 2.42], "C2–Mo(s)": [2.32], "C4–Mo(s)": [2.13, 2.55], "C6–Mo(s)": [2.24, 2.4, 2.59], "C8–Mo(s)": [2.13, 2.26, 2.35], "H9–Mo(s)": [2.17]}, "own_bonds_Å": {"C1–C2": 1.44, "C2–H3": 1.1, "C2–C4": 1.43, "C4–H5": 1.1, "C6–H7": 1.12, "C6–C8": 1.47, "C8–H9": 1.14}, "bader_charge_e": -2.34, "bader_charges_e": {"C1": -0.88, "C2": -0.14, "H3": 0.04, "C4": -0.35, "H5": 0.04, "C6": -0.41, "H7": 0.01, "C8": -0.63, "H9": -0.02}, "work_function_eV": {"clean": 4.45, "with_it": 4.15}, "d_band_centre_of_the_bonded_atoms_when_clean_eV": -0.2, "largest_move_of_a_slab_atom_Å": 0.34, "wavenumbers_cm-1": "353i 175 245 307 367 380 393 395 446 461 489 630 646 760 796 878 1015 1029 1071 1136 1164 1200 1290 2517 2787 2977 2993", "structure_Å": "C1 0.00 0.00 0.15; C2 -0.58 -0.28 1.44; H3 0.06 -0.40 2.32; C4 -2.00 -0.17 1.58; H5 -2.42 -0.30 2.59; C6 -2.89 1.43 0.93; H7 -3.55 1.67 1.79; C8 -2.06 2.58 0.54; H9 -2.31 3.48 1.19; Mo(s) -1.22 0.24 -1.59; Mo(s) 0.82 -1.60 -1.43; Mo(s) 1.76 0.79 -0.69; Mo(s) -1.18 -2.11 0.14; Mo(s) -3.35 -0.54 -0.04; Mo(s) -3.19 2.11 -1.35; Mo(s) -5.31 1.30 0.02; Mo(s) -2.22 4.58 -0.67; Mo(s) -0.27 2.60 -0.62"}}, "run_times": ["a search for a fragment's poses with the learned potential PET-MAD (75 atoms): 344 s on 16 vCPUs (Intel Xeon).", "a search for a step's saddles with the learned potential PET-MAD (75 atoms): 334 s on 16 vCPUs (AMD EPYC).", "rev-vdW-DF2 search for a saddle and its ends in our DFT code, with the learned potential PET-MAD choosing the steps (75 atoms): 611 s on 16 vCPUs (Intel Xeon).", "rev-vdW-DF2 relaxation of a slab in our DFT code (66 atoms): 29 s on 16 vCPUs (AMD EPYC).", "rev-vdW-DF2 single point on a slab in our DFT code, with a search for lower electronic states, 3 runs (66 to 75 atoms): 16 to 401 s each on 16 vCPUs (AMD EPYC).", "r²SCAN+rVV10 single point on a slab in our DFT code, with a search for lower electronic states, 2 runs (66 to 75 atoms): 117 to 179 s each on 16 vCPUs (AMD EPYC).", "optB88-vdW single point on a slab in our DFT code, with a search for lower electronic states, 2 runs (66 to 75 atoms): 36 to 237 s each on 16 vCPUs (AMD EPYC, Intel Xeon).", "RPBE single point on a slab in our DFT code, with a search for lower electronic states, 2 runs (66 to 75 atoms): 34 to 50 s each on 16 vCPUs (AMD EPYC).", "searches for saddles and their ends with a learned potential, and not DFT (75 atoms): 21 s on one shared H100.", "rev-vdW-DF2 force constants of an adsorbate by finite differences in our DFT code, 2 runs (75 atoms): 570 to 1,281 s each on 16 vCPUs (AMD EPYC, Intel Xeon)."]}